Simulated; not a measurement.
{"series": "Loss of H from BHZ2 as a radical, in the gas", "what_changes": "the ligand Z, which stays", "about": "These values are gathered from the members' own records, and the series may have further members that aren't given here. A pair of members is compared in the methods that have both. The methods disagree on it if two put it in opposite orders, each by more than any stated margin, and it's otherwise too close to tell if one is within that margin. Signs are counted likewise. A percentage is null where the mean size is within the margin. Agreement between methods doesn't show that they're right.", "quantities": [{"quantity": "the reaction's enthalpy at 298 K, in kJ/mol", "methods_and_checks": ["Single points, in Gaussian bases, on PBE0-D3(BJ) structures, with shared vibrational and spin–orbit terms. CCSD(T) is in a triple-zeta basis, with MP2's correction to quadruple zeta. A member may never have been made. The check that follows covers only the members that are marked as within it. On 36 measured main-group bond enthalpies (nearly all to H, halogens or alkyls, and none of them to Ga or In), ωB97M-V is off by a mean of 10 kJ/mol (3.1%), and passes the marks that were set beforehand."], "members": [{"member": "BH3 (Z = H)", "ωB97M-V": 444.8, "PBE0-D3(BJ)": 423.9, "r²SCAN-D4": 421.3, "ωB97M(2)": 441.0, "CCSD(T)": 438.9}, {"member": "BHMe2 (Z = Me)", "ωB97M-V": 437.7, "PBE0-D3(BJ)": 414.7, "r²SCAN-D4": 411.5, "ωB97M(2)": 435.3, "CCSD(T)": 433.7}, {"member": "BHEt2 (Z = Et)", "ωB97M-V": 437.4, "PBE0-D3(BJ)": 414.0, "r²SCAN-D4": 411.9, "ωB97M(2)": 434.0, "CCSD(T)": 432.5}, {"member": "BHF2 (Z = F)", "ωB97M-V": 458.3, "PBE0-D3(BJ)": 435.2, "r²SCAN-D4": 431.7, "ωB97M(2)": 454.3, "CCSD(T)": 455.2}, {"member": "BHCl2 (Z = Cl)", "ωB97M-V": 443.7, "PBE0-D3(BJ)": 419.9, "r²SCAN-D4": 414.4, "ωB97M(2)": 440.5, "CCSD(T)": 437.8}, {"member": "BHBr2 (Z = Br)", "ωB97M-V": 439.0, "PBE0-D3(BJ)": 415.0, "r²SCAN-D4": 409.2, "ωB97M(2)": 435.6, "CCSD(T)": 432.2}, {"member": "BHI2 (Z = I)", "ωB97M-V": 430.2, "PBE0-D3(BJ)": 406.2, "r²SCAN-D4": 399.8, "ωB97M(2)": 426.6, "CCSD(T)": 421.6}, {"member": "BH(NMe2)2 (Z = NMe2, dimethylamido)", "ωB97M-V": 449.1, "PBE0-D3(BJ)": 423.6, "r²SCAN-D4": 419.7, "ωB97M(2)": 444.8, "CCSD(T)": 442.7}], "agreement": {"margin": 4.0, "all methods": {"on_each_member's_sign": {"agree": 8, "disagree": 0}, "on_each_pair's_order": {"agree": 20, "disagree": 0, "too_close_to_tell": 8}}, "PBE0-D3(BJ) against ωB97M-V": {"on_each_member's_sign": {"agree": 8, "disagree": 0}, "on_each_pair's_order": {"agree": 22, "disagree": 0, "too_close_to_tell": 6}, "mean_difference": -23.5, "mean_absolute_difference_as_percent_of_the_mean_size": 5.3, "mean_absolute_difference_in_changes_between_members_as_percent_of_their_mean_size": 14.3}, "r²SCAN-D4 against ωB97M-V": {"on_each_member's_sign": {"agree": 8, "disagree": 0}, "on_each_pair's_order": {"agree": 21, "disagree": 0, "too_close_to_tell": 7}, "mean_difference": -27.6, "mean_absolute_difference_as_percent_of_the_mean_size": 6.2, "mean_absolute_difference_in_changes_between_members_as_percent_of_their_mean_size": 29.2}, "ωB97M(2) against ωB97M-V": {"on_each_member's_sign": {"agree": 8, "disagree": 0}, "on_each_pair's_order": {"agree": 23, "disagree": 0, "too_close_to_tell": 5}, "mean_difference": -3.51, "mean_absolute_difference_as_percent_of_the_mean_size": 0.8, "mean_absolute_difference_in_changes_between_members_as_percent_of_their_mean_size": 6.7}, "CCSD(T) against ωB97M-V": {"on_each_member's_sign": {"agree": 8, "disagree": 0}, "on_each_pair's_order": {"agree": 23, "disagree": 0, "too_close_to_tell": 5}, "mean_difference": -5.7, "mean_absolute_difference_as_percent_of_the_mean_size": 1.3, "mean_absolute_difference_in_changes_between_members_as_percent_of_their_mean_size": 20.3}}}, {"quantity": "the length of the bond that breaks, in Å", "methods_and_checks": ["Relaxed in PBE0-D3(BJ), in the DFT code. On 33 measured gas-phase bond lengths, PBE0-D3(BJ) is off by a mean of 0.009 Å (0.5%), and passes the marks that were set beforehand."], "members": [{"member": "BH3 (Z = H)", "PBE0-D3(BJ)": 1.193}, {"member": "BHMe2 (Z = Me)", "PBE0-D3(BJ)": 1.204}, {"member": "BHEt2 (Z = Et)", "PBE0-D3(BJ)": 1.205}, {"member": "BHF2 (Z = F)", "PBE0-D3(BJ)": 1.19}, {"member": "BHCl2 (Z = Cl)", "PBE0-D3(BJ)": 1.186}, {"member": "BHBr2 (Z = Br)", "PBE0-D3(BJ)": 1.185}, {"member": "BHI2 (Z = I)", "PBE0-D3(BJ)": 1.185}, {"member": "BH(NMe2)2 (Z = NMe2, dimethylamido)", "PBE0-D3(BJ)": 1.202}]}]}